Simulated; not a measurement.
{"material": "P-3m1 SrMg₂As₂(0001) on Pnma GeSe(100)", "family": "junctions of semiconductors and insulators", "design": {"substrate": "GeSe", "film": "SrMg2As2", "fit": 1}, "method": "One abrupt interface between two stoichiometric slabs in vacuum, at 0 K, with the film strained to the substrate. Indices are on the axes of each space group's standard setting. Each crystal was relaxed beforehand in r²SCAN+rVV10 in VASP. The learned potential PET-MAD ranked its faces and endings, and with D3 chose the arrangement, and but for magnetic metals and some other magnets set the film's thinning and inner displacements and each slab's far face, which DFT holds as they are. r²SCAN+rVV10 in our DFT code (PAW, 480 eV, dipole correction) relaxed up to 6 Å on each side of the interface, and the same atoms of each slab alone, for up to three pairs of endings. The values are those of the pair with the highest work of separation less the cost of its two cuts, which is the potential's less what the bare slabs gain in DFT. Band edges are those of the unstrained bulk crystals in HSE06, plus any spin–orbit shift from r²SCAN in VASP, lined up by the atoms' potentials in each slab's middle, and followed to the interface along any field there.", "check_against_measurements": {"summary": "The valence offsets were compared with published measurements on 103 pairs, whatever face was measured, and the conduction offsets on 40, many of them derived from measured gaps. They were 0.91 and 0.93 eV off (root mean square). Half of the valence offsets were within 0.38 eV, but 19 missed by over 1 eV, and the worst by 3.9 eV. Sorted afterwards, those with a face that is said to be made neutral by a partly filled plane, or with a warning of a field, did no better than predicting no change, and those with a gap of over 6 eV were about 1.2 eV off. The work and the dipole are unchecked. About a fifth of the library was added after this comparison: most of its magnets, ordered alloys and semimetals, every crystal of over 24 atoms, and those with Pr, Nd or a noble gas.", "properties": {"valence offset": {"bar": "missed, with a mean error in a change of 0.92 eV, against a bar of 0.35 and 1.76 for predicting no change", "least_change_taken_as_resolved": "0.95 eV"}, "conduction offset": {"bar": "missed, with a mean error in a change of 0.70 eV, against a bar of 0.35 and 1.42 for predicting no change", "least_change_taken_as_resolved": "0.95 eV"}}}, "warnings": ["Nothing tests how far the two crystals would react in time, or whether this interface could be grown. Other faces, endings or oxygen contents can give very different values."], "caution": "Some of these results are doubtful; see the notes after them.", "substrate": {"formula": "GeSe", "space_group": "Pnma", "lattice_lengths_A": [10.904, 3.785, 4.571], "face": "(100)", "cells_in_the_ending": 1, "outer_planes_before_relaxing": "GeSe, GeSe at 2.6 Å", "on_the_relaxed_bare_face": "each element's outermost atom lies at a depth of 0.0 Å for Ge and 0.2 Å for Se", "hse06_gap_eV": 1.33, "r2scan_rvv10_gap_without_spin_orbit_coupling_eV": 1.04, "spin_orbit_coupling_included": true, "bare_ionisation_energy_eV": 4.96, "bare_electron_affinity_eV": 3.63}, "film": {"formula": "SrMg2As2", "space_group": "P-3m1", "lattice_lengths_A": [4.402, 4.402, 7.389], "face": "(0001)", "cells_in_the_ending": 1, "outer_planes_before_relaxing": "Mg, As at 0.8 Å, Sr at 2.7 Å", "on_the_relaxed_bare_face": "each element's outermost atom lies at a depth of 0.0 Å for Mg, 0.6 Å for As and 2.6 Å for Sr", "note": "The lattice lengths are the unstrained crystal's, and the bare levels the strained film's.", "hse06_gap_eV": 1.86, "r2scan_rvv10_gap_without_spin_orbit_coupling_eV": 1.7, "spin_orbit_coupling_included": true, "bare_ionisation_energy_eV": 4.31, "bare_electron_affinity_eV": 2.45}, "fit": "2 cells of SrMg₂As₂(0001) on 2 of GeSe(100), with [11-20] along [001], in 34.6 Å² and 70 atoms; the film is strained by +3.8% and −0.7% in the plane and −0.8% along its normal", "values": {"valence_offset_eV": -0.09, "conduction_offset_eV": 0.44, "work_of_separation_J_per_m2": 0.62, "shortest_distance_across_A": 2.71, "interface_dipole_eV": -0.74, "alignment": "between types I and II, as the two valence edges are nearly level"}, "standard_errors": {}, "definitions": {"valence_offset_eV": "The film's valence edge less the substrate's.", "conduction_offset_eV": "The film's conduction edge less the substrate's.", "work_of_separation_J_per_m2": "The energy to part the interface into two relaxed slabs, with the film still strained.", "shortest_distance_across_A": "The shortest distance between an atom of the substrate and one of the film.", "interface_dipole_eV": "How far joining raises the film's levels against the substrate's, from where a common vacuum level puts them."}, "search": ["the learned potential PET-MAD, with D3's dispersion, relaxed 32 placings, and has a work of separation of 0.64 J/m² for this one", "GeSe ends, before relaxing and in one cell of its face, in GeSe, GeSe at 2.6 Å", "SrMg₂As₂ ends, before relaxing and in one cell of its face, in Mg, As at 0.8 Å, Sr at 2.7 Å"], "other_endings": [], "bonding": "shortest distance across 2.71 Å (Mg–Se, the film's atom first); contacts within 1.17 times their covalent radii and 0.7 Å of both atoms' shortest: Mg–Se 2.9 per nm² at 2.71 Å, Mg–Ge 2.9 per nm² at 2.83 Å", "structure": {"cell_A": [[0.0, 4.571, 0.0], [-7.571, 0.0, 0.0], [0.0, 0.0, 60.48]], "symbols": "Ge Se Se Ge Ge Se Se Ge Ge Se Se Ge Ge Se Se Ge Ge Se Se Ge Ge Se Se Ge Ge Se Se Ge Ge Se Se Ge Ge Se Se Ge Ge Se Se Ge Mg As Sr As Mg Mg As Sr As Mg Mg As Sr As Mg Mg As Sr As Mg Mg As Sr As Mg Mg As Sr As Mg", "substrate_atoms": 40, "positions_from_the_learned_potential_A": [[-0.95, 2.82, 6.7], [-2.84, 4.54, 6.91], [-0.95, 2.26, 9.17], [-2.84, 0.55, 9.39], [-0.95, 4.04, 12.22], [-2.84, 2.34, 12.49], [-0.95, 0.05, 14.71], [-2.84, 1.75, 14.98], [-0.95, 2.82, 17.67], [-2.84, 4.52, 17.94], [-0.95, 2.23, 20.17], [-2.84, 0.53, 20.43], [-0.95, 4.04, 23.12], [-2.84, 2.34, 23.39], [-0.95, 0.05, 25.62], [-2.84, 1.75, 25.89], [-1.03, 3.03, 28.62], [-2.89, 0.1, 28.81], [-1.03, 2.35, 31.26], [-2.92, 0.54, 31.54], [-4.74, 2.82, 6.7], [-6.63, 4.54, 6.91], [-4.73, 2.26, 9.17], [-6.63, 0.55, 9.39], [-4.73, 4.04, 12.22], [-6.62, 2.34, 12.49], [-4.73, 0.05, 14.71], [-6.62, 1.75, 14.98], [-4.73, 2.82, 17.67], [-6.62, 4.52, 17.94], [-4.73, 2.23, 20.17], [-6.62, 0.53, 20.43], [-4.73, 4.04, 23.12], [-6.62, 2.34, 23.39], [-4.73, 0.05, 25.62], [-6.62, 1.75, 25.89], [-4.75, 2.96, 28.71], [-6.66, 0.11, 29.0], [-4.74, 2.42, 31.26], [-6.66, 0.76, 31.43], [-6.68, 2.5, 53.78], [-5.44, 0.21, 53.22], [-0.37, 0.21, 51.23], [-6.67, 2.5, 49.33], [-5.44, 0.21, 48.53], [-6.66, 2.5, 46.63], [-5.42, 0.21, 45.83], [-0.37, 0.21, 43.92], [-6.67, 2.5, 42.0], [-5.44, 0.21, 41.19], [-6.66, 2.5, 39.3], [-5.42, 0.21, 38.51], [-0.39, 0.21, 36.61], [-6.68, 2.45, 34.82], [-5.54, 0.12, 33.97], [-2.89, 0.21, 53.78], [-1.65, 2.5, 53.22], [-4.15, 2.5, 51.23], [-2.89, 0.21, 49.33], [-1.65, 2.5, 48.53], [-2.88, 0.21, 46.63], [-1.64, 2.5, 45.83], [-4.16, 2.5, 43.92], [-2.89, 0.21, 42.0], [-1.65, 2.5, 41.19], [-2.88, 0.21, 39.3], [-1.65, 2.5, 38.52], [-4.15, 2.49, 36.56], [-2.9, 0.28, 34.52], [-1.55, 2.59, 33.92]], "relaxed_positions_A": [[-0.95, 2.82, 6.7], [-2.84, 4.54, 6.91], [-0.95, 2.26, 9.17], [-2.84, 0.55, 9.39], [-0.95, 4.04, 12.22], [-2.84, 2.34, 12.49], [-0.95, 0.05, 14.71], [-2.84, 1.75, 14.98], [-0.95, 2.82, 17.67], [-2.84, 4.52, 17.94], [-0.95, 2.23, 20.17], [-2.84, 0.53, 20.43], [-0.95, 4.04, 23.12], [-2.84, 2.34, 23.39], [-0.95, 0.05, 25.62], [-2.84, 1.75, 25.89], [-1.02, 3.0, 28.63], [-2.88, 0.08, 28.79], [-1.03, 2.36, 31.25], [-2.92, 0.54, 31.55], [-4.74, 2.82, 6.7], [-6.63, 4.54, 6.91], [-4.73, 2.26, 9.17], [-6.63, 0.55, 9.39], [-4.73, 4.04, 12.22], [-6.62, 2.34, 12.49], [-4.73, 0.05, 14.71], [-6.62, 1.75, 14.98], [-4.73, 2.82, 17.67], [-6.62, 4.52, 17.94], [-4.73, 2.23, 20.17], [-6.62, 0.53, 20.43], [-4.73, 4.04, 23.12], [-6.62, 2.34, 23.39], [-4.73, 0.05, 25.62], [-6.62, 1.75, 25.89], [-4.74, 2.94, 28.7], [-6.66, 0.1, 29.0], [-4.72, 2.43, 31.25], [-6.64, 0.79, 31.44], [-6.67, 2.5, 53.79], [-5.43, 0.21, 53.23], [-0.36, 0.21, 51.23], [-6.67, 2.5, 49.34], [-5.43, 0.21, 48.54], [-6.66, 2.5, 46.64], [-5.42, 0.21, 45.84], [-0.36, 0.21, 43.93], [-6.67, 2.5, 42.01], [-5.43, 0.21, 41.2], [-6.66, 2.5, 39.31], [-5.42, 0.21, 38.5], [-0.38, 0.21, 36.62], [-6.68, 2.44, 34.78], [-5.55, 0.12, 33.96], [-2.89, 0.21, 53.79], [-1.65, 2.5, 53.23], [-4.15, 2.5, 51.23], [-2.88, 0.21, 49.34], [-1.64, 2.49, 48.54], [-2.87, 0.21, 46.64], [-1.63, 2.5, 45.84], [-4.15, 2.5, 43.93], [-2.88, 0.21, 42.01], [-1.64, 2.49, 41.2], [-2.87, 0.21, 39.31], [-1.65, 2.5, 38.51], [-4.16, 2.49, 36.58], [-2.91, 0.28, 34.46], [-1.55, 2.59, 33.9]], "largest_force_eV_per_A": 0.068}, "notes_on_the_results": {"warnings": ["The calculated cell of GeSe differs in shape from its measured one by over 5%, so the fit and the strains may not be the real crystal's."]}, "run_times": ["structure search with the learned potential PET-MAD and D3 (70 atoms): 79 s on 16 vCPUs (AMD EPYC).", "r²SCAN+rVV10 potentials and edges of a bulk crystal in our DFT code, 2 runs (5 to 8 atoms): 5 to 7 s each on 16 vCPUs (AMD EPYC).", "HSE06 band edges of a bulk crystal in our DFT code, 2 runs (5 to 8 atoms): 10 to 12 s each on 16 vCPUs (AMD EPYC).", "r²SCAN+rVV10 relaxation of a slab in our DFT code, 3 runs (30 to 70 atoms): 32 to 143 s each on 16 vCPUs (Intel Xeon).", "r²SCAN+rVV10 single point of a slab in our DFT code, 3 runs (30 to 70 atoms): 34 to 158 s each on 16 vCPUs (Intel Xeon)."]}